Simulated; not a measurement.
{"film": "amorphous Ga–Zn oxide (Ga:Zn = 1:5)", "defect": "a doubly ionised oxygen vacancy", "series": "Oxygen vacancies in whole cells of amorphous In–Ga–Zn oxides, from film to film", "method": "Plane-wave PAW DFT in our DFT code, at the one k-point (¼, ¼, ¼) and at the film's own fixed lattice. r²SCAN found the structures, with the middle of a smooth cutoff at 330 eV in the searches and then at 540 eV. HSE06, DD-PBE0 and HISS are single points at those structures, at 510 eV. DD-PBE0 has 1/ε∞ = 0.288 of exact exchange, by the film's calculated ε∞, and HISS is a double range-separated hybrid. An even number of electrons was relaxed without spin, and then tested for a lower magnetic state in r²SCAN, but not in the hybrids. \"HSE06, relaxed\" has each structure converged again in HSE06. The search alone was at the k-point (½, ½, ½). A site is named by the metals about its O in the perfect film. A vacancy's site is the O's place that is left over when all O are matched to those by the least movement. The vacancy was relaxed at every O, and again with each near O halfway into it. Further starts came from a learned potential, which relaxed nine hard shakes at every O, and annealed the 16 lowest sites for 16 ps at up to 900 K. The neutral vacancy was relaxed at every O and about the lowest ionised forms, with metals drawn together, but had no anneal of its own, which may raise the level. A neutral form counts only if it keeps its electrons, though one that gives them to the conduction band may lie lower. A minimum or a hop wasn't kept if its atoms that move over 0.5 Å (16 or more, for a neutral form) form a chain across the cell, and so join their own images. A glass can relax for good when it's disturbed. So at low or limiting minima the defect was undone and the film relaxed, and any gain of over 0.05 eV was added back there, and at each minimum that is nearer to that film than to the first. That test can miss a gain, so a low site may still owe some of its depth to one. It can also find a gain that a form hadn't taken, which puts that form too high. A vacancy's O was put back in its own place and in other holes, 24 of them for the lowest sites. A minimum's chain across the cell was counted from the first film. But once the search had ended, up to two refused minima of charge +2 were tested further, if they lay over 0.05 eV under the lowest and had no chain as counted from a film that had relaxed for good. Each was kept if it stayed that low after more tests for a gain, and also after allowing for its change against plain vacancies in a cell four times as large. A gain that those tests found was also added back at any kept minimum that is nearer to its film than to every earlier one. The table's energies are r²SCAN single points at 540 eV on the search's structures. An O's lowest minimum may also be one that the search for hops came upon, and the low sites were searched hardest. The cell's lowest were relaxed again at 540 eV. A linear fit of ours, of the hybrids' energies to interatomic distances, then picked any further minima of charge +2 that a hybrid might put under the lowest, and up to three of those were converged too. One was passed over if it lay in another relaxed film, or if its own or a neighbour's undoing showed a gain in r²SCAN, or by that fit one of over half its depth in a hybrid. No value is the fit's. A formation energy has the Fermi level at the same method's conduction edge, with the atoms at rest, counts O from ½O₂ and H from ½H₂, and has Kumagai and Oba's correction for a charge's images, as the mean over the cell's converged structures at that charge. The level is the Fermi level at which the lowest forms that were found at the two charges tie, wherever they lie in the cell. It's counted from that edge, so one in the gap is negative. Lengths, charges and harmonic wavenumbers are r²SCAN's. In, Ga and Zn count as bonded to O within 2.65, 2.35 and 2.5 Å, and to H within 2.45, 2.2 and 2.25. A bond to O is broken or made if it passes that by 0.15 Å on both sides.", "film's_making": "The film is modelled by 7 cubic, periodic and stoichiometric cells of 150 atoms, with no surface and no hydrogen of their own. A learned potential cooled each from a melt, at 30 K/ps from 1,900 to 700 K, at no pressure. Most compositions were cooled more slowly, but those like this one then tend to crystallise. 1 more of this film's cells was dropped for beginning to crystallise. r²SCAN relaxed the cells to zero pressure, though a cube keeps a shear stress of about 1 GPa, and aged them: it put a vacancy (neutral, and +2) or a proton at each O, or a hydride beside each metal atom, relaxed, undid that and relaxed again, and kept any form that was over 0.04 eV lower with no O–O or metal–metal bond. A wider search can still find lower ones. A sputtered or ALD film isn't made so, and its structure may differ.", "known_errors": "In six cells of different compositions, r²SCAN's search for the ionised vacancy went on with more starts at every O, about 65% more hops and a longer anneal at 1,000 K, which lowered the lowest site in two, by 0.05 and 0.15 eV (2 and 10% of the long-range barrier). None of those cells was of lowered density. A minimum that is nearer to several relaxed films than to the first takes the greatest of their gains, which may be too much. At the search's own sites every method takes r²SCAN's gain, which the lowest has in about a third of the cells. Some of a site's depth in a hybrid may be a gain of the film's that r²SCAN lacks. The remaining tests were of defects at single sites in such films. Forms in five compositions were relaxed again in cells eight times as large, in r²SCAN at the lower cutoff and with no new search. Some bare vacancies then gave their electrons to the band, and fell by 0.4 to 1.5 eV (30% of r²SCAN's gap or more), so the small cell can hold forms that a film wouldn't. They were all three neutral ones whose filled level lay within 0.3 eV of the conduction edge, three of 13 from there to 0.7, and seven of nine at +1 within 0.6, but none of 13 deeper forms. With electrons kept at the defect, 39 levels moved by 0.05 eV (root mean square; 4% of that gap), and 81 formation energies by 0.06, but 20 others, in which more than five atoms move over 0.5 Å, by 0.18 (15%). At the same structures, 16 r²SCAN levels differed in VASP by 0.04 eV, and 40 formation energies by 0.07 (root mean squares; 3 and 5% of the gap). From each method's conduction edge, 29 levels lay on average 0.57 eV higher in r²SCAN than in the RPA with G₀W₀'s edge, and 0.40 higher in HSE06 (19 and 14% of G₀W₀'s gap). DD-PBE0's and HISS's differed from the RPA's by 2 and 5% of it (root mean squares), though their gaps are 17% wider.", "lab_check": "We found no measured thermodynamic level or formation energy of this defect in an amorphous film, so those and their trends with composition are unchecked. In crystalline ZnO, each method makes the vacancy deep, with no stable +1 charge, as is observed. Its filled level's depth there was 32% (1.0 eV) less than its absorption peak's energy in HSE06, which misses our bar of 0.8 eV, and 9 to 11% less in DD-PBE0 and HISS. With no bar set, 53 neutral vacancies' filled levels in amorphous InGaZnO₄ were compared with the mean optical depths of states in two sorts of transistor, which were put down to vacancies only by comparison with DFT. On average HSE06's were 17 and 31% too shallow, DD-PBE0's 36 and 13% too deep, and HISS's within 15%. HSE06's gap of amorphous InGaZnO₄ is 21% under measured ones, and DD-PBE0's and HISS's are 8 to 9% over.", "cell": {"name": "cell 1", "atoms": "Ga12 Zn60 O78", "side_Å": 12.43, "film's_density_g/cm³": 5.27, "defects_per_cm³": "5e+20"}, "table_in_r²SCAN": {"columns": "the O that was taken out and its metals; after a plain relaxation, the O whose place is vacant, the furthest move of an atom in Å and the energy; and the energy of the lowest minimum that was found with the first O's place vacant. Energies are in eV, over the table's lowest.", "rows": ["72 GaZn2 72 0.6 1.89 1.76", "73 Zn4 73 0.6 2.15 1.74", "74 GaZn2 74 1.3 2.34 1.94", "75 Ga2Zn 75 0.7 3.18 3.18", "76 Zn4 76 1.2 1.21 0.90", "77 GaZn2 77 1.5 1.98 1.58", "78 Ga2Zn 78 1.3 2.03 1.54", "79 GaZn2 79 1.0 1.94 1.94", "80 Zn4 80 0.7 1.76 1.76", "81 GaZn2 81 0.9 1.67 1.67", "82 Zn4 82 1.1 0.68 0.64", "83 Zn3 83 1.8 0.64 0.55", "84 GaZn2 84 0.6 1.99 1.75", "85 GaZn3 85 1.0 2.11 2.11", "86 Ga2Zn 96 2.9 0.92 2.94", "87 GaZn2 87 0.6 1.70 1.21", "88 GaZn3 88 1.2 1.49 1.46", "89 Ga2Zn 89 1.5 1.41 1.34", "90 Zn4 90 0.7 1.91 1.77", "91 Ga2Zn2 91 1.2 1.71 1.71", "92 GaZn3 87 1.7 1.37 1.52", "93 Zn4 93 0.5 1.47 1.47", "94 Zn4 94 0.6 2.47 2.37", "95 Zn4 95 1.0 1.74 1.41", "96 GaZn3 96 1.1 0.98 0.86", "97 GaZn2 97 0.8 1.29 1.23", "98 GaZn3 98 1.1 0.98 0.98", "99 Zn5 99 0.8 1.42 1.42", "100 Zn4 111 2.0 1.22 1.99", "101 GaZn3 101 0.7 1.50 0.89", "102 GaZn3 132 2.5 1.32 2.46", "103 Zn4 103 1.3 2.44 2.44", "104 GaZn2 104 1.7 1.69 0.85", "105 Zn4 105 0.8 0.88 0.65", "106 GaZn3 106 0.8 1.98 1.98", "107 Zn4 107 0.7 1.83 1.64", "108 Zn4 108 1.0 2.24 2.12", "109 GaZn2 109 1.1 2.04 1.96", "110 GaZn3 110 1.0 1.65 1.62", "111 Zn3 111 0.8 0.94 0.71", "112 Zn3 112 0.9 0.76 0.58", "113 Zn4 113 0.8 1.59 1.53", "114 GaZn3 114 1.4 1.32 1.03", "115 GaZn3 115 0.7 2.19 2.19", "116 Zn4 116 1.3 0.51 0.03", "117 Zn4 117 1.5 1.77 0.67", "118 Ga2Zn 118 0.7 2.45 2.45", "119 GaZn3 119 0.9 1.92 1.33", "120 GaZn3 82 2.2 0.68 1.41", "121 GaZn3 121 0.6 2.52 2.52", "122 GaZn3 77 1.6 1.66 2.89", "123 GaZn3 123 0.9 1.86 1.16", "124 Zn4 124 1.0 1.18 1.03", "125 Zn3 125 0.7 1.42 1.42", "126 GaZn3 126 1.0 1.79 1.79", "127 Zn4 127 1.0 2.04 1.28", "128 Zn4 128 1.3 1.53 1.22", "129 Zn4 129 0.7 1.22 1.22", "130 GaZn3 130 1.0 1.46 0.97", "131 Zn4 131 0.7 2.72 2.61", "132 Zn4 132 1.0 1.27 0.78", "133 GaZn3 133 1.3 0.70 0.70", "134 Zn4 134 1.3 0.68 0.00", "135 GaZn3 135 1.4 1.66 1.66", "136 Zn4 136 0.7 2.27 2.23", "137 GaZn2 137 1.0 1.88 1.71", "138 GaZn2 138 1.1 1.62 1.62", "139 Zn4 139 1.4 1.12 0.67", "140 GaZn2 140 1.7 1.34 1.34", "141 Zn4 141 0.9 1.51 0.76", "142 Zn3 142 0.9 1.67 0.28", "143 Zn3 143 0.9 1.25 0.83", "144 Zn4 144 0.6 1.87 1.87", "145 Zn4 145 0.8 1.74 1.20", "146 Ga2Zn2 146 1.1 3.83 3.83", "147 GaZn3 147 0.7 1.50 1.50", "148 GaZn3 148 1.3 1.46 1.46", "149 Zn4 149 1.1 1.34 0.90"], "after_a_plain_relaxation": {"mean_eV": 1.63, "standard_deviation_eV": 0.58, "mean_by_metals_eV": {"Zn3": "1.11 at 6 sites", "GaZn3": "1.55 at 22 sites", "Zn4": "1.60 at 29 sites", "GaZn2": "1.80 at 13 sites", "Ga2Zn": "2.00 at 5 sites"}}}, "cell's_gap_eV": {"r²SCAN": 1.38, "HSE06": 2.58, "DD-PBE0": 3.65, "HISS": 3.5, "HSE06, relaxed": 2.58}, "lowest_at_charge_+2": [{"site": "O 134 (Zn4)", "its_metals_in_the_perfect_film_(and_how_many_O_each_has)": "Zn at 1.91 Å (4 O), Zn at 1.94 Å (4 O), Zn at 1.99 Å (4 O), Zn at 2.00 Å (4 O)", "film's_change": {"furthest_move": "Zn by 1.66 Å", "move_over_0.5_Å": "9 Zn, 11 O and 1 Ga", "bonds_broken": "10 Zn–O", "bonds_made": "13 Zn–O"}, "atoms_within_3.5_Å_xyz": "Zn 1.77 0.32 -0.33; Zn 0.15 -1.82 0.44; O 0.72 1.95 -0.17; O -0.82 -0.89 1.72; Zn -0.85 1.41 -1.31; O -1.16 -0.28 -2.12; O 1.82 -1.72 -0.43; O -1.05 -2.87 -0.78; Ga -2.30 -1.60 -1.52; Zn -0.41 -0.05 3.35; Zn -2.74 -1.22 1.55; Ga 0.90 2.97 1.34; O 2.61 0.53 -2.12; O -3.37 -0.82 -0.26", "formation_energy_eV": {"r²SCAN": 2.41, "HSE06": 2.79, "DD-PBE0": 3.79, "HISS": 3.95, "HSE06, relaxed": 2.8}, "notes": ["Here or in a minimum beside it the film itself has relaxed for good, for which 0.06 eV, from the search, was added to every method's energy."]}, {"site": "O 116 (Zn4)", "its_metals_in_the_perfect_film_(and_how_many_O_each_has)": "Zn at 2.00 Å (4 O), Zn at 2.01 Å (4 O), Zn at 2.03 Å (4 O), Zn at 2.07 Å (4 O)", "film's_change": {"furthest_move": "Zn by 1.26 Å", "move_over_0.5_Å": "7 Zn and 2 O", "bonds_broken": "1 Ga–O and 5 Zn–O", "bonds_made": "8 Zn–O"}, "atoms_within_3.5_Å_xyz": "Zn -1.01 1.55 -0.76; O 0.61 1.35 -1.77; O -2.17 0.87 0.81; Zn 1.25 -0.42 -2.18; O -2.16 -1.75 -0.40; Zn -3.08 -0.18 -0.57; O -0.24 -1.41 -2.92; Zn -0.99 -2.69 -1.56; Zn 0.79 -2.78 1.57; O -2.38 0.71 -2.22; O 0.47 -3.35 -0.36", "formation_energy_eV": {"r²SCAN": 2.45, "HSE06": 2.89, "DD-PBE0": 3.8, "HISS": 3.78, "HSE06, relaxed": 2.89}}], "lowest_at_charge_0,_from_198_starts": [{"site": "O 105 (Zn4)", "trapped_electrons": {"of_the_highest_filled_level": "Zn with 3 O has 24% (and gains 0.59 e), Zn with 3 O has 21% (and gains 0.50 e)", "closest_of_those_metals": "Zn–Zn at 2.41 Å, against 3.09 in the perfect film"}, "film's_change": {"furthest_move": "Zn by 1.14 Å", "move_over_0.5_Å": "8 Zn, 8 O and 2 Ga", "bonds_broken": "5 Zn–O", "bonds_made": "2 Ga–O and 8 Zn–O"}, "atoms_within_3.5_Å_xyz": "Zn 0.31 -0.39 -1.59; Zn -1.29 -1.27 -0.02; Zn 2.10 0.24 0.68; O 0.72 0.66 2.24; O 2.33 -0.53 -1.21; Zn -0.61 -0.77 2.52; Zn 0.19 2.40 1.45; O -2.40 -0.50 1.52; O -0.38 -2.46 1.46; O 1.88 2.19 0.33; O 0.98 1.27 -2.64; Zn -2.89 1.26 0.92; O -1.63 2.79 0.99", "formation_energy_eV": {"r²SCAN": 3.03, "HSE06": 2.95, "DD-PBE0": 3.12, "HISS": 3.68, "HSE06, relaxed": 2.95}}, {"site": "O 72 (GaZn2)", "trapped_electrons": {"of_the_highest_filled_level": "Ga with 3 O has 16% (and gains 0.63 e), Zn with 3 O has 15% (and gains 0.42 e), Zn with 3 O has 9% (and gains 0.21 e)", "closest_of_those_metals": "Ga–Zn at 2.49 Å, against 3.38 in the perfect film"}, "film's_change": {"furthest_move": "Zn by 0.61 Å", "move_over_0.5_Å": "2 Zn", "bonds_broken": "1 Zn–O"}, "atoms_within_3.5_Å_xyz": "Zn 0.29 1.23 0.20; Ga -0.64 -0.98 0.89; Zn 1.24 -0.88 -0.92; O 0.03 2.14 -1.55; O -2.35 -1.31 0.21; O 0.20 -2.66 0.80; O 0.00 -1.93 -2.08; O 2.32 1.55 0.51; O -0.64 2.43 1.45; O -0.99 -0.63 2.71; O 2.13 0.27 -2.34; O 2.82 -1.48 0.15; Zn -3.14 0.26 -0.68; Zn 2.88 -0.05 1.61; Zn -1.24 -0.74 -3.18; Zn -0.99 1.33 3.08", "formation_energy_eV": {"r²SCAN": 3.11, "HSE06": 2.96, "DD-PBE0": 3.03, "HISS": 3.34, "HSE06, relaxed": 2.94}}], "level_(+2/0)_from_the_conduction_edge_eV": {"r²SCAN": 0.31, "HSE06": 0.08, "DD-PBE0": -0.38, "HISS": -0.22, "HSE06, relaxed": 0.07}, "methods_agree_on_its_sign": false, "notes": ["In the search, the defect was undone at 46 minima of charge +2, and gains of up to 0.39 eV were added back at 5 of all 575.", "In the search's r²SCAN a refused minimum lay 0.12 eV (9% of the long-range barrier) under the lowest site, in a film that had relaxed for good, with the gain that was then known added back. It wasn't kept, as its own or a neighbouring minimum's test found a still lower film, though it may not have taken all that gain."], "run_times": ["rough r²SCAN relaxations of a search, in our DFT code, 100 runs (149 atoms): 8 to 53 s each on one H200.", "relaxations with a learned potential, and not DFT, 2 runs (149 atoms): 35 to 59 s each on one shared H100.", "anneals by molecular dynamics, and relaxations with a learned potential, and not DFT, 2 runs (149 atoms): 278 to 304 s each on one shared H100.", "r²SCAN single points at the search's sites, with the search for lower states, in our DFT code, 6 runs (149 atoms): 29 to 66 s each on one H200.", "rough r²SCAN relaxations of a search, in our DFT code (149 atoms): 25 s on one H100.", "r²SCAN relaxation and single point, in our DFT code, 13 runs (149 atoms): 11 to 23 s each on one H200.", "single points in HSE06, DD-PBE0, HISS, with the search for lower states, in our DFT code, 19 runs (149 to 150 atoms): 32 to 44 s each on one H200.", "HSE06 relaxation and single point, in our DFT code, 14 runs (149 to 150 atoms): 16 to 32 s each on one H200.", "r²SCAN relaxation and single point, in our DFT code, 3 runs (149 to 150 atoms): 127 to 200 s each on 8 vCPUs (AMD EPYC).", "rough r²SCAN relaxations of a search, in our DFT code (150 atoms): 29 s on 8 vCPUs (AMD EPYC).", "single points in r²SCAN, HSE06, DD-PBE0, HISS, with the search for lower states, in our DFT code (150 atoms): 97 s on one H200.", "single points in HSE06, with the search for lower states, in our DFT code (150 atoms): 37 s on one H200.", "the whole cell's rough r²SCAN force constants, by finite differences, in our DFT code, 12 runs (149 atoms): 85 to 145 s each on one H200.", "r²SCAN saddle search and single point, in our DFT code, 5 runs (149 atoms): 11 to 18 s each on one H200.", "HSE06 saddle search and single point, in our DFT code, 5 runs (149 atoms): 19 to 40 s each on one H200.", "the molecule O₂ in each method, in our DFT code (2 atoms): 270 s on 8 vCPUs (AMD EPYC).", "single points in HSE06, DD-PBE0, HISS, with the search for lower states, in our DFT code, 2 runs (149 atoms): 37 to 43 s each on one H100.", "HSE06 relaxation and single point, in our DFT code, 2 runs (149 atoms): 21 to 23 s each on one H100.", "the whole cell's rough r²SCAN force constants, by finite differences, in our DFT code, 2 runs (149 atoms): 110 to 122 s each on one H100."]}